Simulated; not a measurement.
{"formula": "CdPdF6", "space_group": "R-3", "property": "point defect", "of": {"defect": "Y on Cd's site"}, "method": {"name": "r²SCAN supercell at one k-point, searched from several starting structures in PBEsol, corrected for its size, and set against HSE06's band edges", "program": "VASP 6.6.1, with our DFT code for the band edges and the permittivity, and pydefect 0.10.1 for the correction"}, "notes": ["Charges from +1 to −1 were calculated, in a supercell of 64 atoms whose images lie 10.2 Å apart. There, at one mean-value k-point, away from Γ, VASP relaxed nine defect structures with PBEsol, and then, with r²SCAN, the best at each charge that the defect held. A relaxation stops, often at its first step in the second functional, once it is predicted to gain under 4 meV more in the first or 8 meV in the second, and that gain is counted. One that runs out of steps may have up to 50 meV left. The size correction (after Kumagai and Oba) uses a static permittivity of 5.4 to 6.2 by axis.", "The remaining notes are on the crystal's structure and ground state.", "In our tests on compounds of Rh, Ir, Pd, Pt or Au with oxygen or a halogen, the gap in r²SCAN was typically 30 to 50% narrower than HSE06's, which may itself be too wide."], "caution": "Some of these results are doubtful; see the notes after them.", "structure": {"cell": {"a": 5.085, "c": 14.476}, "sites": [["Cd", "3a", 0, 0, 0], ["Pd", "3b", 0, 0, 0.5], ["F", "18f", 0.0217, 0.3673, 0.0892]], "relaxed_in": "r²SCAN", "starting_structure": "a calculated one from the Materials Project"}, "values": {"host_band_gap_eV": 4.08, "stable_charges": [1, 0], "further_charges_may_be_stable": true, "transition_levels": [{"charges": "+1/0", "above_valence_band_eV": 2.33, "below_conduction_band_eV": 1.75, "kind": "electron localised at the defect"}], "formation_energy_with_fermi_level_at_valence_band_top_eV": {"+1": -1.82, "0": 0.51}, "formation_energy_with_fermi_level_in_mid_gap_eV": 0.22, "growth_for_these_energies": {"favours_the_defect": "most", "chemical_potentials_from_elements_at_0_K_eV": {"Y": -14.67, "Cd": -5.73}, "in_equilibrium_with": ["solid PdF₃ from our own calculations", "solid YF₃ from the Materials Project"]}, "unpaired_electrons": {"+1": 0, "0": 1}, "capture_of_a_carrier": {"charge_before": 0, "captures": "hole", "zero_phonon_line_eV": 2.33, "relaxation_energy_eV": 0.97, "mean_phonon_energy_meV": 54, "huang_rhys_factor": 18.1, "classical_barrier_to_nonradiative_capture_eV": 0.48, "emission_peak_if_radiative_eV": 1.36, "emission_width_at_300_K_eV": 0.61}}, "ground_state": {"method": "r²SCAN", "program": "our DFT code", "energy_above_hull_meV_per_atom": 0, "magnetic_order": "none"}, "notes_on_the_results": {"notes": ["Aligned by the mean electrostatic potential, HSE06's valence-band top lies 1.27 eV below r²SCAN's, and its conduction-band bottom 0.51 eV above r²SCAN's, whose gap is 2.31 eV with the supercell's settings. Unless it is said below, a deep level stays put while those edges move, so its depth changes by that edge's shift.", "At the level (+1/0) the electron is localised on a single Pd (one with 6 F neighbours). Its energy is taken from the orbital that it fills, in the distorted cell with that orbital empty, since r²SCAN would spread it out, and moves with the conduction-band bottom from r²SCAN to HSE06. It isn't known whether the defect can turn negative, since no starting structure put a second electron into the first one's distortion.", "At a charge of +1, it has 6 F at 2.19 Å, where Cd had 6 F at 2.23 Å. At a charge of 0 the defect has the localised electron. 56% of its orbital is on one Pd, with 25% in all on two F nearby. The Pd's 6 bonds to F, of 1.90 to 1.94 Å, lengthen by between 0.03 and 0.20 Å.", "At a charge of 0 the defect can capture a hole from the valence-band top, which frees 2.33 eV. The atoms then move, by 2.4 amu^½ Å in mass-weighted distance, and give 0.97 eV to phonons, so the emission peaks at 1.36 eV. Of that relaxation, 0.24 eV is the correction for the cell's size, mostly for the ions' polarisation beyond it. The motion and its forces are only those within the cell. By the forces that set off that motion, the phonons' mean energy is 54 meV, and so the Huang–Rhys factor is 18. That makes the band 0.54 eV wide at half its height in the cold, and 0.61 eV at 300 K. The two states' parabolas cross 0.48 eV up, which is the classical barrier to capture without light. Any error in HSE06's gap passes into these energies. Stiff modes rule the phonons' mean energy, so the Huang–Rhys factor is a lower bound. The hole is taken from its band's edge, though by this method it first traps itself in this crystal, by 0.60 eV, which would lower the zero-phonon line by as much. In our tests in GaN, this method's emission peaks were 0.15 to 0.9 eV too low.", "At a charge of −1 the extra electrons spread widely from each of the search's usual starting structures that settled in PBEsol, whose conduction band lies too low. So three distorted starting structures were relaxed again at a k-point where that band lies 0.06 eV higher. None gave a settled structure with those electrons localised in the gap. A DX centre isn't ruled out.", "By this method an electron also traps itself in the perfect crystal, by 0.93 eV, so no more than the rest of its depth binds it to the defect.", "F₂ is taken as no richer than at 1000 K and 1 bar, and all else is at 0 K. With the Fermi level less than 1.82 eV above the valence-band top its energy is below zero, so it would form until it had pushed the Fermi level back.", "Only the nearest neighbours are listed, so longer bonds may be left out. Where Y has a partly filled d shell, its levels are less sure, since r²SCAN misplaces such a shell. In such a compound of Pd, HSE06's gap may be too wide as well as too narrow, and the levels' depths err with it. The edges' error also passes into the formation energies of charged states, and of those with a shallow or localised carrier."], "on_the_method": {"known_error": "Twenty donors' levels were 0.15 eV from measured ones on average, but the seven deeper than 0.1 eV were 0.4 off and the worst 1.4; formation energies were 0.5 eV off for Schottky and Frenkel pairs, nearly all in halides, and a like calculation of neutral oxygen vacancies was 0.8 eV off."}}, "run_times": {"this_property": ["Our DFT code, r²SCAN single point (8 atoms, 98 k-points): 5 s on 4 vCPUs (Intel Xeon).", "Our DFT code, HSE06 single point with band energies (8 atoms, 98 k-points, bands at 1 k-point): 40 s on 16 vCPUs (Intel Xeon).", "Our DFT code, r²SCAN single point with band energies (8 atoms, 196 k-points, bands at 4 k-points): 10 s on 4 vCPUs (Intel Xeon).", "Our DFT code, r²SCAN DFPT Γ-point phonons, permittivity and Born charges with their ground state (8 atoms, 162 k-points, further k-points of its own for the field's response): 20 s on 16 vCPUs (Intel Xeon).", "pydefect, finite-size charge corrections, 13 runs: 1 to 4 s each on 4 vCPUs (AMD EPYC), summing to 31 s.", "Its runs, timed or not, include those on the perfect crystal, and any on an element, but not those behind its hull of competing phases."]}}